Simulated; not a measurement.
{"step": "Si• + H₂O → Si–OH + H", "site": "a dangling bond on Si, backed by three Si", "place": "0.6 Å into the Si from interface 1, the upper (001) face of Si under HfSiO₄", "stack": "HfSiO₄ on Si(001)", "series": ["a molecule that passivates one dangling bond and frees an H atom (at H114, a dangling bond on Si, backed by three Si) in a stack of HfSiO₄ on Si(001), by the molecule", "the step X• + H₂O → X–OH + H (X is the site's own atom), at the dangling bonds in a stack of HfSiO₄ on Si(001)"], "model": "The clean cell has 234 atoms and is 10.9 × 10.9 Å in the plane. It repeats 17 Å of Si and 16 Å of amorphous HfSiO₄, with no vacuum. The cell is a periodic stack of 17 Å of Si(001), at its own r²SCAN lattice in the plane, and 16 Å of amorphous HfSiO₄, of about 5.5 g/cm³. The channel's two faces have 24 Si–O and 4 Si–H bonds, and 2 Si–Si between their own atoms. The film has just enough oxygen to close every shell. The learned potentials NEP89 and PET-MAD melted the film and cooled it over about 160 ps, with restraints that kept the faces' chosen bonds, the layers and a small dipole, and kept it from crystallising. It was chosen from several such quenches for a clean gap and a weak field in the channel, in r²SCAN. r²SCAN made and undid 24 defects in it, to let it settle, and relaxed its atoms and its period. A real interface has many local structures, and this is only one model.", "method": "Plane-wave PAW DFT in our DFT code, with waves that fade out about a cutoff of 510 eV and end at 561, the one k-point (¼, ¼, ¼) and 0.01 eV of Gaussian smearing. A model of springs sketched routes for this step, with its possible partners and the sides from which they meet. PET-MAD and another learned potential followed those, and proposed 8 routes. The meta-GGA r²SCAN took a single point at each one's top, and relaxed the ends of the lowest 5, with all atoms free in a fixed lattice. It ran a climbing-image nudged elastic band of five inner images on 2 of them, and the one with about the lowest top is given, with a preference for the named bonds and for low ends. The screened hybrid HSE06 then relaxed that route's ends and band again. The values in the double range-separated hybrid HISS and the long-range corrected hybrid LC-ωPBE are single points on HSE06's structures. The values in r²SCAN+rVV10 and the GGA RPBE are single points on r²SCAN's structures. The periodic images of each stage's fitted dipole are removed by this study's own model of layered dielectrics. Every functional's start, top and end were solved with a search for lower electronic states. This is one step at one site of one model, and another mechanism can be lower. The energies have no vibrations, tunnelling or temperature.", "known_errors": "Against 10 measured activation energies of H₂'s reaction with dangling bonds and of the H's loss, with zero-point terms, HSE06 was 0.35 eV off on average (16% of their size). That missed our marks, but beat predicting no change between like cases. The others' mean misses were: HISS 0.36 eV (17%), r²SCAN 0.39 eV (18%). At the Si and Ge of a channel, its barriers counted from H₂ in the gas were on average 0.33 eV too low (21%), and its energies to free an H atom 0.48 eV too high (18%). Some of the measured barriers count from H₂ dissolved in the oxide, which could move that first error by 0.1 eV (6%) either way. Those are all in Si, SiGe, SiC or SiO₂, and no other material's, passivant's or step's energy was checked. In 162 cases drawn at random, a wider search from another seed found a top over 0.1 eV lower in r²SCAN for 11, by up to 1.05 eV (65% of its barrier). In 124 cases, VASP's r²SCAN barrier on the same structures differed by 0.01 eV on average (0.9%). A site alone was relaxed once from the clean stack's structure, with no search for lower forms. ", "notes": ["In HSE06 and r²SCAN the H that is given off ends bonded to Si89, and not as a free atom.", "In HSE06 and r²SCAN the program warned that an end may lie above its minimum, which would make the barrier from it too low.", "In HSE06 the path passes a well of at least 0.31 eV, so it is more than one step, and only one of its tops was climbed.", "In HSE06 the path dips at least 0.31 eV under its start on that side of the top, so the barrier from that dip is higher.", "In HSE06 the path dips at least 0.06 eV under its end on that side of the top, so the barrier from that dip is higher.", "In r²SCAN the path passes a well of at least 0.46 eV, so it is more than one step, and only one of its tops was climbed.", "In r²SCAN the path dips at least 0.27 eV under its start on that side of the top, so the barrier from that dip is higher.", "In r²SCAN the path dips at least 0.46 eV under its end on that side of the top, so the barrier from that dip is higher.", "In r²SCAN another route's start, with the reactants placed otherwise, lies 0.89 eV under this one's, so the barrier from there is that much higher.", "In r²SCAN another route's end, with the products placed otherwise, lies 0.25 eV under this one's, so the barrier from there is that much higher."], "conventions": "The reaction energy is the end's less the start's. Each is this route's own local minimum, with the reactants or the products side by side, and their lowest form can lie well under it. Atoms keep their numbers in the clean stack, but for added ones and the site's own H, which follow those, and z runs across the layers. Each near atom is given in one periodic image, so a bond may cross the cell's edge. An IAO charge is an atom's charge in our DFT code's intrinsic atomic orbitals.", "bonds_in_HSE06": {"broken": ["O235–H237"], "formed": ["Si89–H237", "Si103–O235"]}, "barrier_eV": {"HSE06": 0.73, "HISS": 0.92, "LC-ωPBE": 1.03, "r²SCAN": 0.69, "r²SCAN+rVV10": 0.7, "RPBE": 0.47}, "reverse_barrier_eV": {"HSE06": 0.57, "HISS": 0.7, "LC-ωPBE": 0.78, "r²SCAN": 0.59, "r²SCAN+rVV10": 0.59, "RPBE": 0.42}, "reaction_energy_eV": {"HSE06": 0.16, "HISS": 0.22, "LC-ωPBE": 0.25, "r²SCAN": 0.09, "r²SCAN+rVV10": 0.11, "RPBE": 0.04}, "eV over the neutral dangling bond alone and H₂O in the gas": {"start": {"HSE06": 0.06, "HISS": -0.01, "LC-ωPBE": 0.02, "r²SCAN": -0.14, "r²SCAN+rVV10": -0.36, "RPBE": 0.56}, "top": {"HSE06": 0.79, "HISS": 0.91, "LC-ωPBE": 1.05, "r²SCAN": 0.54, "r²SCAN+rVV10": 0.34, "RPBE": 1.03}, "end": {"HSE06": 0.22, "HISS": 0.21, "LC-ωPBE": 0.27, "r²SCAN": -0.05, "r²SCAN+rVV10": -0.25, "RPBE": 0.6}}, "agreement_of_the_functionals": {"spread_of_the_barrier": "0.56 eV, or 77% of HSE06's barrier", "all_give_the_reaction_energy_one_sign": true}, "paths": {"HSE06": {"distance_along_it_angstrom": [0.0, 2.76, 5.42, 7.84, 9.64, 11.21, 13.27], "uncorrected_energy_eV": [0.0, -0.27, -0.31, 0.73, 0.12, 0.09, 0.16], "lengths_angstrom": {"Si89–H237": [4.24, 5.26, 6.51, 5.4, 3.93, 3.45, 1.63], "Si103–O235": [3.03, 1.85, 1.82, 1.7, 1.64, 1.62, 1.62], "O235–H237": [0.96, 1.01, 0.98, 1.35, 2.44, 2.59, 4.0]}}, "r²SCAN": {"distance_along_it_angstrom": [0.0, 2.92, 5.68, 8.3, 10.45, 12.17, 13.93], "uncorrected_energy_eV": [0.0, -0.2, -0.27, 0.69, -0.36, -0.08, 0.09], "lengths_angstrom": {"Si89–H237": [4.2, 5.26, 6.53, 5.42, 3.65, 3.07, 1.64], "Si103–O235": [3.07, 1.85, 1.8, 1.71, 1.65, 1.63, 1.63], "O235–H237": [0.97, 1.02, 1.0, 1.35, 2.49, 2.91, 4.03]}}}, "hydrogen's_vibrations_in_r²SCAN": {"moving_atoms_with_all_others_held": ["H237"], "harmonic_modes_per_cm": {"start": [488, 1086, 3609], "top": ["1257i", 521, 964], "end": [410, 688, 1350]}, "zero_point_energy_to_add_eV": {"barrier": {"H": -0.229, "D": -0.162}, "reverse_barrier": {"H": -0.06, "D": -0.042}, "reaction_energy": {"H": -0.17, "D": -0.12}}}, "rates": {"about": "Estimates as (kT/h) exp(−barrier/kT), with any zero-point term above, and with no entropy or tunnelling. They are for atoms that already lie as at that end, so the supply of a reactant isn't in them. A barrier under 0.15 eV has none, nor has a path with no top between its ends, or an end that is held or that lies over a dip. The isotope ratio is from the harmonic partition functions of the modes above. An error of 0.1 eV is a factor of 18 at 125 °C, and of 6 at 400 °C.", "reverse at 125 °C": {"log10_per_second": {"HSE06": 6.5, "HISS": 4.8, "LC-ωPBE": 3.8}, "spread_in_decades": 2.7, "rate_over_that_with_D_for_every_moving_H": 1.8}, "reverse at 400 °C": {"log10_per_second": {"HSE06": 9.3, "HISS": 8.4, "LC-ωPBE": 7.8}, "spread_in_decades": 1.5, "rate_over_that_with_D_for_every_moving_H": 1.6}}, "electrons_in_HSE06": {"gap of Si, eV": 1.13, "start": {"iao_charges": {"O235": -0.79, "H236": 0.38, "H237": 0.37, "Si103": -0.05}, "hirshfeld_spins": {"Si103": 0.53}, "localised orbitals over the valence edge of Si": [{"eV": -0.08, "spin": "up", "filling": 1.0, "largest_shares": {"Si103": 0.32, "H237": 0.05, "Si93": 0.05}}, {"eV": 1.32, "spin": "down", "filling": 0.0, "largest_shares": {"Si103": 0.28, "Si104": 0.05}}]}, "top": {"iao_charges": {"O235": -0.76, "H236": 0.4, "H237": 0.2, "Si103": 0.42}, "hirshfeld_spins": {"Si103": 0.16, "H237": 0.1, "Si93": 0.08, "Si102": 0.07}, "localised orbitals over the valence edge of Si": [{"eV": 0.86, "spin": "up", "filling": 1.0, "largest_shares": {"Si103": 0.14, "H237": 0.11, "Si102": 0.07, "Si93": 0.06}}]}, "end": {"iao_charges": {"O235": -0.84, "H236": 0.4, "H237": -0.1, "Si103": 0.57}, "hirshfeld_spins": {"Si98": 0.2, "H237": 0.14, "Si89": 0.13, "Si81": 0.1}, "localised orbitals over the valence edge of Si": [{"eV": 0.15, "spin": "up", "filling": 1.0, "largest_shares": {"Si98": 0.13, "H237": 0.13, "Si89": 0.1, "Si81": 0.09}}, {"eV": 1.26, "spin": "down", "filling": 0.0, "largest_shares": {"H237": 0.15, "Si98": 0.14, "Si89": 0.1, "Si81": 0.09}}]}}, "ends_in_HSE06": {"start": [{"atom": "O235", "bonds_angstrom": {"H237": 0.963, "H236": 0.975}, "bond_angles_degrees": [102.0]}, {"atom": "H236", "bonds_angstrom": {"O235": 0.975}}, {"atom": "H237", "bonds_angstrom": {"O235": 0.963}}, {"atom": "Si103", "bonds_angstrom": {"Si92": 2.31, "Si93": 2.317, "Si104": 2.344}, "bond_angles_degrees": [110.8, 111.4, 117.7]}], "end": [{"atom": "O235", "bonds_angstrom": {"H236": 0.967, "Si103": 1.625}, "bond_angles_degrees": [130.3]}, {"atom": "H236", "bonds_angstrom": {"O235": 0.967}}, {"atom": "H237", "bonds_angstrom": {"Si89": 1.633}}, {"atom": "Si103", "bonds_angstrom": {"O235": 1.625, "Si93": 2.343, "Si92": 2.371, "Si104": 2.39}, "bond_angles_degrees": [96.7, 105.9, 108.2, 110.3, 112.2, 121.6]}]}, "near_atoms_in_HSE06_angstrom": {"start": {"H237": [-2.22, 1.32, 0.98], "O235": [-3.08, 1.32, 0.53], "Si93": [0.51, -0.06, -1.71], "Si103": [-0.38, 1.85, -0.74], "H236": [-3.47, 0.48, 0.83], "Si85": [-0.97, -1.36, -3.03], "O215": [-1.04, -1.64, 2.97], "O135": [-1.8, 0.96, 3.03], "Si104": [1.27, 3.48, -0.39], "Si88": [1.74, 1.3, -3.23], "O115": [1.54, 3.45, 1.22], "Si92": [-2.26, 2.77, -1.72], "Si90": [-2.45, -2.74, -1.77], "O109": [-3.83, -1.17, 1.09], "Si191": [-1.88, -0.48, 3.77], "Si98": [-4.14, -1.71, -0.41], "Si99": [4.27, 1.2, -0.69], "Si84": [-3.64, 1.37, -3.06], "Si127": [-2.64, 2.28, 3.53], "O209": [-2.0, 3.63, 2.86], "O207": [-3.42, -0.93, 3.83], "Si87": [-0.95, 4.15, -3.12], "Si89": [-5.06, -0.07, -1.85], "O110": [5.01, 2.1, 0.43], "Si100": [-3.37, 4.42, -0.43], "O203": [-4.21, 2.17, 3.16], "O111": [-4.06, 4.14, 1.03], "Hf178": [-5.52, 3.06, 2.05]}, "top, those over 0.1 Å from the start": {"H237": [0.0, 0.0, 0.0], "O235": [-0.55, 0.99, 0.73], "H236": [-1.09, 1.04, 1.56]}, "end, those over 0.1 Å from the start": {"H237": [-3.5, 0.01, -1.0], "O235": [-0.39, 1.47, 1.04], "Si103": [-0.34, 1.8, -0.55], "H236": [-1.11, 1.12, 1.59], "O135": [-1.94, 0.91, 3.04], "O115": [1.6, 3.53, 1.17], "Si191": [-1.98, -0.53, 3.8], "Si84": [-3.6, 1.46, -3.12], "O207": [-3.51, -0.99, 3.86], "Si89": [-4.92, -0.02, -1.82], "O110": [5.11, 2.1, 0.43]}}, "other_routes_in_r²SCAN": ["Its top lies 0.20 eV over the given one's."], "run_times": ["r²SCAN relaxation in our DFT code (234 atoms): 97 s on 16 vCPUs (AMD EPYC).", "r²SCAN single point with a search for lower states in our DFT code, 2 runs (233 to 234 atoms): 191 to 208 s each on 16 vCPUs (AMD EPYC).", "sketches of the reaction's routes from a model of springs: 4 s on 2 vCPUs (AMD EPYC).", "searches for saddles and their ends with a learned potential, and not DFT (236 atoms): 94 s on one shared H100.", "r²SCAN single point in our DFT code, 8 runs (236 atoms): 139 to 232 s each on 16 vCPUs (AMD EPYC 9755, Intel Xeon 6975P-C).", "r²SCAN relaxation of a reaction's end in our DFT code, 15 runs (233 to 236 atoms): 259 to 668 s each on 16 vCPUs (AMD EPYC, AMD EPYC 9755, AMD EPYC 9R45, Intel Xeon, Intel Xeon 6975P-C).", "search of the reaction's routes with the learned potential PET-MAD (236 atoms): 1,154 s on 16 vCPUs (AMD EPYC).", "r²SCAN elastic band in our DFT code, 2 runs (236 atoms): 7,207 to 9,456 s each on 32 vCPUs (AMD EPYC 9755, Intel Xeon).", "r²SCAN single point with a search for lower states in our DFT code, 3 runs (236 atoms): 14 to 15 s each on one H100.", "HSE06 relaxation in our DFT code (234 atoms): 419 s on 16 vCPUs (AMD EPYC).", "HSE06 single point with a search for lower states in our DFT code, 2 runs (233 to 234 atoms): 37 to 46 s each on one H200.", "HSE06 relaxation of a reaction's end in our DFT code, 2 runs (236 atoms): 28 to 29 s each on one H100.", "HSE06 elastic band in our DFT code (236 atoms): 409 s on one H100.", "HSE06 single point with a search for lower states in our DFT code, 3 runs (236 atoms): 44 to 48 s each on one H100.", "HSE06 relaxation of a reaction's end in our DFT code (233 atoms): 24 s on one H200.", "HISS single point with a search for lower states in our DFT code, 4 runs (234 to 236 atoms): 57 to 94 s each on one H100.", "HISS single point with a search for lower states in our DFT code (233 atoms): 55 s on one H200.", "RPBE single point with a search for lower states in our DFT code, 3 runs (236 atoms): 13 s each on one H100.", "RPBE single point with a search for lower states in our DFT code, 2 runs (233 to 234 atoms): 123 to 191 s each on 16 vCPUs (AMD EPYC).", "r²SCAN+rVV10 single point with a search for lower states in our DFT code, 3 runs (236 atoms): 15 s each on one H100.", "r²SCAN+rVV10 single point with a search for lower states in our DFT code, 2 runs (233 to 234 atoms): 193 to 406 s each on 16 vCPUs (AMD EPYC, Intel Xeon).", "LC-ωPBE single point with a search for lower states in our DFT code, 3 runs (236 atoms): 93 to 116 s each on one H100.", "LC-ωPBE single point with a search for lower states in our DFT code, 2 runs (233 to 234 atoms): 92 to 103 s each on one H200.", "r²SCAN displacements of hydrogen in our DFT code, 3 runs (236 atoms): 684 to 1,356 s each on 16 vCPUs (Intel Xeon)."]}